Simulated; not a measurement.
{"property": "migration barrier of a dopant or an impurity", "host": "GeO2", "host_structure": "α-quartz", "guest": "Ru", "defect": "interstitial Ru", "charge": 1, "unpaired_electrons": 3, "choice_of_charge": "A rough first look in r²SCAN tried the charges +4, +3, +2 and +1. This one was taken as the lowest of those over part of the gap. It needn't be the stable one at a given Fermi level.", "definition": "The highest point of the lowest path that was found on which the guest can travel without end in at least one direction, counted from the defect's lowest form (a form is a relaxed local minimum), at a fixed charge and spin. As for diffusion in equilibrium, the path needn't pass through that form, though a guest that starts there has to get out of it first. The guest may take a host atom's site while that atom stays beside it (within 3.3 Å for the lowest form, unless the path has a lower one, and about 4.7 Å on the way, or 0.3 Å more in the larger cell). It leaves out the energy to form the defect, and any trapping at others.", "method": "Plane-wave PAW DFT in our DFT code, on the host's r²SCAN lattice, with the supercell fixed and all atoms free. Forms were relaxed from many starts and joined by climbing-image elastic bands, in r²SCAN at 420 eV, in 72 sites with one mean-value k-point. The search then went on from its low forms and hops in 243 sites with the Γ point. In all it took 315 relaxations and 249 bands in r²SCAN. r²SCAN's barrier is from single points on the deciding structures, at 520 eV with one mean-value k-point. HSE06's adds to each of those the change from r²SCAN to HSE06 in the 72-site cell, where both relaxed the forms and the bands. HSE06 had no search of its own. The number of unpaired electrons was held, and a path on which it changes could be lower. A charged cell has a uniform background, and no correction, which would nearly cancel in a barrier. There is no zero-point, thermal, spin–orbit or added dispersion term.", "known_errors": "Against measured barriers of interstitials, r²SCAN missed 13 in covalent semiconductors, mostly silicon, by 0.11 eV on average (at worst 0.75 too low); 5 of H, Li and He in TiO₂, SnO₂ and In₂O₃ by 0.42 eV on average (at worst 1.15 too low); and 10 loosely measured ones, most in nitrides, by 0.43 eV on average (at worst 1.15 too low). HSE06 did about as well. None was of a halogen or in HfO₂, ZrO₂ or Al₂O₃, and a measured barrier can include trapping or be along a harder direction. The search can miss a lower form or path. A second one, with other random starts and twice the effort, moved 3 of 97 barriers by over 0.1 eV. VASP, on the same structures, came within 0.02 eV of 18 r²SCAN barriers of closed-shell defects in hosts with a gap, on average, and 0.11 at worst.", "migration_barrier_eV": {"r2SCAN": 0.23, "HSE06": 0.22}, "r2SCAN_barrier_is_for_travel": "along [0 0 1]", "directions": {"about": "These are r²SCAN's as relaxed, and those by extent count from form A. Directions and planes are in the conventional cell, and stand for their equivalents, which together may span more dimensions than one path does. All but the lowest had a lighter search, and so are upper bounds.", "r2SCAN_barriers_by_extent_of_travel_eV": {"along [0 0 1]": 0.23, "in all three dimensions": 0.88}}, "path": {"about": "Structures and energies here are r²SCAN's as relaxed, before the final single points, and energies count from form A. A letter stands for all of a form's copies by symmetry, and a hop may be taken either way. Up to five of the lowest forms are listed, with those on the path. Other atoms than those named may lie well off their sites.", "forms": {"A": {"r2SCAN_energy_eV": 0.0, "is": "Ru between the sites. Nearest to the guest are 2 O at 2.19 Å and 4 O at 2.60 to 2.67 Å."}, "B": {"r2SCAN_energy_eV": 0.18, "is": "Ru between the sites. Nearest to the guest are 1 O at 1.86 Å and 2 O at 2.27 to 2.31 Å."}, "C": {"r2SCAN_energy_eV": 0.23, "is": "Ru between the sites. Nearest to the guest are 4 O at 2.21 to 2.33 Å and 2 Ge at 2.66 to 2.72 Å."}, "D": {"r2SCAN_energy_eV": 0.27, "is": "Ru between the sites. Nearest to the guest are 1 O at 1.88 Å and 1 O at 2.13 Å."}, "E": {"r2SCAN_energy_eV": 0.32, "is": "Ru between the sites. Nearest to the guest are 1 O at 1.85 Å, 2 O at 2.19 to 2.29 Å and 1 Ge at 2.30 Å."}}, "hops": [{"hop": 1, "between": ["A", "A"], "largest_moves": "Ru by 2.4 Å", "r2SCAN_energies_along_it_eV": [0.0, 0.12, 0.2, 0.23, 0.2, 0.12, 0.0], "is_the_highest": true, "its_moments_or_occupations_change_on_the_way": true}], "a_sequence_of_hops_that_repeats": [1], "at_the_highest_saddle": "Nearest to the guest are 4 O at 2.23 to 2.27 Å."}, "other_spins_with_energies_over_this_lowest_form": [{"unpaired_electrons": 1, "lowest_form_eV": {"r2SCAN": 0.02, "HSE06": 0.16}, "top_of_its_path_eV": {"r2SCAN": 0.62, "HSE06": 0.65}}], "r2SCAN_as_relaxed_by_sites_in_the_supercell_eV": {"72": 0.25, "243": 0.23, "72, for the larger cell's form and saddle": 0.25}, "structures": {"about": "The cells are the host's r²SCAN ones. The atoms are those within 4.5 Å of the guest, in Å from it, as r²SCAN relaxed them. The saddle needn't lie beside the lowest form.", "space_group": "P3_121 (152)", "conventional_cell_ang": [[4.986, 0.0, 0.0], [-2.493, 4.318, 0.0], [0.0, 0.0, 5.677]], "supercell_ang": [[-7.48, 12.955, 0.0], [-7.48, -12.955, 0.0], [0.0, 8.637, 17.032]], "lowest_form": ["Ru 0.00 0.00 0.00", "O 2.00 -0.76 -0.47", "O -1.66 1.35 0.48", "O -0.67 -2.12 -1.36", "O -1.50 -1.64 1.37", "O -1.34 0.40 -2.26", "O 1.02 -0.96 2.27", "Ge 1.95 -1.78 1.00", "Ge -2.52 0.80 -0.99", "O 1.71 1.89 -1.45", "O 0.78 2.42 1.46", "Ge -0.68 -1.14 -2.84", "Ge 2.90 0.69 -0.98", "Ge -0.85 2.85 0.99", "Ge -0.64 -1.16 2.85", "O 1.27 -3.28 0.45", "O -3.48 -0.54 -0.44", "O 0.95 -0.87 -3.37", "O -1.24 0.39 3.38", "Ge 0.24 -3.57 -0.94", "Ge -3.21 -1.58 0.95", "O -0.90 3.82 -0.45", "O 3.76 1.13 0.46", "O 3.57 -2.00 1.56", "O -3.51 2.09 -1.56"], "highest_saddle": ["Ru 0.00 0.00 0.00", "O 0.21 -2.16 -0.50", "O -1.98 -0.90 0.50", "O 0.50 1.77 -1.32", "O 1.29 1.32 1.32", "Ge 2.19 -0.13 1.89", "Ge -1.21 1.83 -1.89", "Ge 1.45 2.52 0.00", "Ge -1.46 -2.52 0.00", "O 1.10 -1.41 2.40", "O -1.77 0.25 -2.40", "O 3.15 -0.56 0.50", "O -2.07 2.45 -0.50", "Ge 1.22 -2.64 -1.89", "Ge -2.89 -0.26 1.90", "O 1.06 -1.45 -3.16", "O -1.78 0.19 3.16", "O 3.09 0.27 -2.33", "O -1.32 2.81 2.33", "O -1.53 -3.45 1.44", "O -2.23 -3.05 -1.44", "O 3.07 2.64 -0.58", "O 0.75 3.98 0.58", "O 2.84 -2.81 -1.32", "O -3.85 1.06 1.32", "Ge 2.12 -0.18 -3.73", "Ge -1.22 1.75 3.73", "Ge 3.75 -2.13 0.02", "Ge -3.73 2.18 -0.02"]}, "warnings_in_any_run_including_those_set_aside": {"cutoff_below_recommended": "The cutoff of 420 eV is below the recommended 500 eV.", "changed_orbitals": "An atom's p, d or f electrons moved to other orbitals or atoms between two SCF runs.", "changed_spin": "The magnetic moment of an atom or the cell changed by 0.2 Bohr magnetons between two SCF runs.", "neb_electronic_states": "The barrier may be based on energies from two different electronic states.", "barrier_in_doubt": "The barrier may be inaccurate.", "neb_end_point": "The last end point is at least 0.051 eV higher than another geometry on the same side of the energy maximum, so the barrier from this end point is underestimated.", "lost_moment": "An atom or the cell lost its initial magnetic moment.", "band_order_not_read": "Two electronic states cross at the path's highest point."}, "run_times": ["a first look at one charge, with several r²SCAN relaxations side by side, in our DFT code (73 atoms): 696 s on 16 vCPUs (AMD EPYC).", "a stretch of the search, which is many r²SCAN relaxations and elastic bands, in our DFT code, 19 runs (73 to 244 atoms): 2,312 to 20,754 s each on 16 vCPUs (AMD EPYC).", "r²SCAN single point, in our DFT code, 6 runs (73 atoms): 15 to 36 s each on 16 vCPUs (AMD EPYC, Intel Xeon).", "a stretch of the search, which is many r²SCAN relaxations and elastic bands, in our DFT code (73 atoms): 3,438 s on 32 vCPUs (AMD EPYC).", "r²SCAN single point, at the higher cutoff and on the finer mesh, in our DFT code, 11 runs (244 atoms): 162 to 240 s each on 16 vCPUs (AMD EPYC).", "relaxations in r²SCAN and then in HSE06, in our DFT code, 5 runs (73 atoms): 141 to 514 s each on 16 vCPUs (AMD EPYC, Intel Xeon).", "elastic bands in r²SCAN and then in HSE06, with their ends' relaxations, in our DFT code, 6 runs (73 atoms): 1,211 to 5,854 s each on 16 vCPUs (AMD EPYC).", "HSE06 single point, in our DFT code, 2 runs (73 atoms): 127 to 133 s each on 16 vCPUs (AMD EPYC)."]}